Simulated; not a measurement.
{"step": "RuH(PF3)2* → RuH(PF3)* + PF3*", "face": "RuAl(110)", "about": "Part of a network of reactions for the thermal atomic layer deposition of RuAl on itself. The slab was cut from the crystal at rev-vdW-DF2's lattice (a = 2.993 Å), and is 6.3 Å thick, with its lowest 50% of atoms held and Al and Ru outermost. In rev-vdW-DF2 its surface energy is 42% above that of the lowest face that was tried, (100), at chemical potentials midway between those of the film's equilibria with its two neighbouring solids. In rev-vdW-DF2's tests of this slab with Cl, CO and an adatom, a finer k-mesh than the energies' moved an energy of adsorption by up to 0.007 eV (0.4%), a wider cell (where the site was the same) by 0.01 eV (0.6%), and more held layers by 0.05 eV (2.7%), where the percentages are of those energies' mean size. The clean slab has no moment in rev-vdW-DF2, but r²SCAN+rVV10 has a magnetic state that is 1 meV an atom lower, which isn't used.", "method": "Plane-wave PAW DFT in our DFT code. rev-vdW-DF2 made the structures and vibrations, from starts that learned potentials proposed, and r²SCAN+rVV10, optB88-vdW and RPBE are single points on those structures. optB88-vdW is close kin to rev-vdW-DF2, so their agreement shows little, and RPBE has no dispersion, so it binds large fragments too weakly. A star marks what is adsorbed. Each fragment is alone in its cell on a clean face, where a film that grows is crowded and rough. Energies are electronic, with no zero-point energy unless they say so. The slab is Al32Ru32, with its lowest 32 atoms held, in a cell of 1.01 nm² by 25 Å, with a dipole correction. Its k-mesh is 2×2 shifted for structures and 3×3 for energies, which are extrapolated from a Gaussian smearing of 0.2 eV. Each energy had a search for lower electronic states. rev-vdW-DF2's also tested for a magnet, and the other methods have spin only where it found one. Wavenumbers are with the slab held still, so by the reduced mass the stretch of a bond to one of its atoms is too low, by up to about half where that atom is much the lighter. Reactants and products are each at their lowest found, and apart, from runs that aren't among those timed here. Atoms count as bonded within 1.22 times the sum of their covalent radii plus 0.1 Å, and hollows of different stacking aren't told apart.", "search": "The learned potential PET-MAD began 18 scans and 40 guesses with the bonds half made, and refined the lowest, which it also tried at 24 other places. Another learned potential climbed from 32 copies of the lowest tops. DFT tried 4 of the lowest paths, and a lower one may exist. Moves between sites and conformers are taken to be faster than the step. One calculator jumped between all these structures, which is the likely cause of any warning on its trajectory's energy.", "known_errors": ["Against 15 barriers of small molecules on Ru, Rh, Ir and NiAl, derived from measurements (three are those of functionals that match molecular beams, one of them RPBE), the mean absolute error was 0.41 eV (46% of the mean size) in rev-vdW-DF2, 0.50 (55%) in r²SCAN+rVV10, 0.35 (39%) in optB88-vdW and 0.16 (18%) in RPBE. On average rev-vdW-DF2 put the 7 from the gas 0.56 eV (77%) too low, the 5 splittings on the surface 0.29 eV (31%) too low and the 3 recombinations 0.28 eV (22%) too high. In rev-vdW-DF2, 29 differences between them of over 0.2 eV (0.87 on average) were 58% off, and 86% had the right sign. So rev-vdW-DF2 missed our pass mark (0.2 eV and 25%, with differences under 50% off and 85% right in sign). RPBE met it. Trends between faces are barely tested. No measured case had a halogen, a precursor or a large ligand, or was on Mo or a silicide.", "In all 26 whole reactions that were checked against tabulated enthalpies (of metal halides, carbonyls and RuO₄), all four methods put the way from the gaseous precursor to the film too far uphill, by a mean 1.6 to 1.9 eV a molecule (47% to 57% of the mean size). Their spread doesn't show this error, and how it's shared among the steps is unknown.", "A random 162 steps were searched again on PET-MAD alone, about three times as hard and from another seed. In rev-vdW-DF2 its top was over 0.1 eV lower (about 14% of a typical barrier) in 24, and that much higher in 11. Only 10 of the lower ones were converged saddles that lead to the products, and those were at most 0.5 eV lower.", "As a test of the program alone, VASP made r²SCAN+rVV10 single points on the same structures for 1099 steps of smaller fragments without spin. Its barriers differed from our DFT code's by a mean 0.004 eV (0.6% of their mean size), and by at most 0.03."], "outcome": "The top is a saddle that was converged on DFT's forces, with a negative curvature along its mode. DFT relaxations from its two sides gave the structures before and after it. Those could stop at 0.05 eV/Å, so either may be a shelf and no true minimum.", "top_above_the_reactants_eV": {"rev-vdW-DF2": 0.31, "r²SCAN+rVV10": 0.36, "optB88-vdW": 0.29, "RPBE": 0.25, "range": "0.11 eV, 36% of their mean size (0.07 eV without RPBE)"}, "reaction_energy_eV": {"rev-vdW-DF2": -0.79, "r²SCAN+rVV10": -0.77, "optB88-vdW": -0.77, "RPBE": -0.73, "range": "0.06 eV, 8% of their mean size (0.02 eV without RPBE)", "signs": "agree"}, "rates": {"about": "By transition-state theory, at kT/h over the highest in free energy of the top and the two sides, with no tunnelling, diffusion or count of equivalent paths. Where two fragments meet, a constant is per site, and is to be multiplied by both coverages. The adsorbate's atoms vibrate harmonically on a rigid slab, with imaginary modes and those under 50 cm⁻¹ raised to that, which understates the entropy of what is loosely bound.", "°C": [200, 300, 400], "forward": {"rev-vdW-DF2_zero_point_change_to_the_top_eV": -0.01, "rev-vdW-DF2_prefactor_over_the_top_at_300_°C_per_s": "2.7e+12", "log10_rate_constant_per_s": {"rev-vdW-DF2": [9.2, 9.7, 10.2], "r²SCAN+rVV10": [8.6, 9.3, 9.8], "optB88-vdW": [9.4, 9.9, 10.3], "RPBE": [9.8, 10.3, 10.6], "range": [1.2, 1.0, 0.8], "range_without_RPBE": [0.8, 0.6, 0.5]}}, "backward": {"rev-vdW-DF2_zero_point_change_to_the_top_eV": -0.01, "rev-vdW-DF2_prefactor_over_the_top_at_300_°C_per_s": "3.9e+12", "log10_rate_constant_per_s": {"rev-vdW-DF2": [0.8, 2.9, 4.3], "r²SCAN+rVV10": [0.5, 2.6, 4.1], "optB88-vdW": [1.3, 3.3, 4.7], "RPBE": [2.1, 4.0, 5.2], "range": [1.6, 1.4, 1.1], "range_without_RPBE": [0.8, 0.7, 0.6]}}}, "in_rev-vdW-DF2": {"apart": {"RuH(PF3)2*": "Ru to 2 Al and 2 Ru; P to 1 Ru; H to 1 Ru", "RuH(PF3)*": "Ru to 1 Al and 2 Ru; P to 1 Ru; H to 1 Ru", "PF3*": "P to 1 Ru"}, "along_the_path": {"before": {"eV_against_the_top_on_the_structures_mesh": -0.09, "parting_Ru1–P7_Å": 2.67, "bonded": "Ru to 1 Al and 2 Ru; P to 1 Ru; H to 1 Ru"}, "top": {"eV_against_the_top_on_the_structures_mesh": 0.0, "parting_Ru1–P7_Å": 3.06, "bonded": "Ru to 2 Al and 1 Ru; P to 1 Ru; H to 1 Ru"}, "after": {"eV_against_the_top_on_the_structures_mesh": -0.56, "parting_Ru1–P7_Å": 4.0, "bonded": "Ru to 2 Al and 2 Ru; P to 1 Ru (×2); H to 1 Ru"}}, "at_the_top": {"bonds_to_the_slab_Å": {"Ru1–Al(s)": [2.36, 2.86], "Ru1–Ru(s)": [2.67], "P7–Ru(s)": [2.17], "H10–Ru(s)": [1.83]}, "own_bonds_Å": {"Ru1–P3": 2.17, "F2–P3": 1.59, "P3–F4": 1.59, "P3–F5": 1.59, "F6–P7": 1.65, "P7–F8": 1.59, "P7–F9": 1.59, "Ru1–H10": 1.7}, "bader_charge_e": -0.83, "bader_charges_e": {"Ru1": -0.35, "F2": -0.81, "P3": 2.31, "F4": -0.78, "F5": -0.81, "F6": -0.79, "P7": 2.18, "F8": -0.8, "F9": -0.8}, "work_function_eV": {"clean": 4.91, "with_it": 5.37}, "d_band_centre_of_the_bonded_atoms_when_clean_eV": -0.83, "largest_move_of_a_slab_atom_Å": 0.28, "wavenumbers_cm-1": "20i 30 32 35 39 63 73 95 133 187 196 198 210 225 272 333 340 343 350 370 485 496 643 777 788 792 796 817 963 1425", "structure_Å": "Ru1 0.00 0.00 1.90; F2 -0.73 -3.00 3.10; P3 0.27 -1.77 3.14; F4 0.17 -1.49 4.70; F5 1.62 -2.61 3.18; F6 0.70 1.84 3.36; P7 0.08 3.02 2.38; F8 -1.23 3.23 3.26; F9 0.93 4.18 3.06; H10 -1.68 -0.22 1.72; Al(s) 0.96 0.38 -0.22; Al(s) -0.84 -2.03 0.08; Ru(s) -1.81 0.32 -0.03; Ru(s) -0.01 2.75 0.23"}}, "notes_on_the_results": {"doubts": ["RuH(PF3)* has a ligand that touches its Ru only by another atom than the usual P, which is 3.48 Å away."]}, "run_times": ["a search for a fragment's poses with the learned potential PET-MAD (74 atoms): 738 s on 16 vCPUs (AMD EPYC).", "a search for a step's saddles with the learned potential PET-MAD (74 atoms): 1,922 s on 16 vCPUs (Intel Xeon).", "rev-vdW-DF2 search for a saddle and its ends in our DFT code, with the learned potential PET-MAD choosing the steps, 3 runs (74 atoms): 539 to 19,036 s each on 16 vCPUs (AMD EPYC, Intel Xeon).", "rev-vdW-DF2 relaxation of a slab in our DFT code (64 atoms): 22 s on 16 vCPUs (AMD EPYC).", "rev-vdW-DF2 single point on a slab in our DFT code, with a search for lower electronic states, 3 runs (64 to 74 atoms): 15 to 615 s each on 16 vCPUs (AMD EPYC, Intel Xeon).", "r²SCAN+rVV10 single point on a slab in our DFT code, with a search for lower electronic states, 2 runs (64 to 74 atoms): 202 to 536 s each on 16 vCPUs (Intel Xeon).", "optB88-vdW single point on a slab in our DFT code, with a search for lower electronic states, 2 runs (64 to 74 atoms): 27 to 29 s each on 16 vCPUs (AMD EPYC).", "RPBE single point on a slab in our DFT code, with a search for lower electronic states, 2 runs (64 to 74 atoms): 24 to 38 s each on 16 vCPUs (AMD EPYC, Intel Xeon).", "searches for saddles and their ends with a learned potential, and not DFT (74 atoms): 28 s on one shared H100.", "rev-vdW-DF2 relaxation of a held top in our DFT code, with the learned potential PET-MAD choosing the steps (74 atoms): 387 s on 16 vCPUs (Intel Xeon).", "rev-vdW-DF2 force constants of an adsorbate by finite differences in our DFT code, 2 runs (74 atoms): 301 to 326 s each on 16 vCPUs (AMD EPYC)."]}